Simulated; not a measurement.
{"series": "Mg through openings in monolayer 1T-PtSe₂", "what_changes": "the opening", "about": "These values are gathered from the members' own records, and the series may have further members that aren't given here. A pair of members is compared in the methods that have both. The methods disagree on it if two put it in opposite orders, each by more than any stated margin, and it's otherwise too close to tell if one is within that margin. Signs are counted likewise. A percentage is null where the mean size is within the margin. Agreement between methods doesn't show that they're right.", "quantities": [{"quantity": "the barrier for one neutral atom to pass through, from where it lands on the upper face (0 where it falls into the opening; a low one can hide a deep trap, as it leaves out the energy to get away), in eV", "methods_and_checks": ["Plane-wave PAW DFT in our DFT code, on a neutral, free-standing sheet. r²SCAN+rVV10 (in TaS₂ and NbS₂, rev-vdW-DF2) relaxed the minima and paths, which the learned potential PET-MAD-S 1.6 proposed, and the other functionals are single points at its structures. The barriers are unchecked, as we found no measured one for a metal's passage through a known opening. Against related measurements, mostly on supported sheets or bulk crystals, r²SCAN+rVV10 missed two of our marks. Taking a top under the free atom's energy plus 0.3 eV as passable, it gave 4 of 5 reported outcomes (3 of them inferred with DFT's help), but not the only one that was blocked, Au at bilayer silica. For K on graphene it gave a binding 46% (0.46 eV) stronger, and a height just over 7% lower, than those on graphite, against marks of 25% and 7%. It met our marks on 6 bond lengths in graphene's holes (1.2% off on average; 4 are EXAFS fits of N-doped carbon powders) and on adatoms' sites and magnetism (5 of 6 right, but not Co's site). The search can miss a lower path or minimum. A second one, with other random starts and twice the effort, moved 5 of 58 random cases' barriers by over 0.1 eV: one down by 0.4 eV (53%), and four up by 8 to 14%. Another learned potential led DFT to a barrier over 0.1 eV lower in 2 of 27 (by 4 to 5%), and to such a deeper minimum in 1 of 28 (by 7% of its binding). Cells about twice as large moved 10 barriers by 0.05 eV on average (1.5% of their mean, but 45% of the smallest), and their binding energies by up to 7%, though the cases that depend most on the k-mesh weren't among them. In 4 cases VASP, on the same structures, differed by up to 0.02 eV in the barrier (at most 8%) and up to 0.13 eV in the binding energy (29% of that one)."], "members": [{"member": "no defect", "note": "A trap lies on the path, out of which the atom has to climb about 1.9 eV in r²SCAN+rVV10, more than the barrier from above. The finer k-mesh moved r²SCAN+rVV10's binding energy from 2.14 to 1.88 eV, so it probably depends on the cell's size too. The finer k-mesh moved r²SCAN+rVV10's barrier from 1.25 to 1.00 eV, so it probably depends on the cell's size too.", "r²SCAN+rVV10": 1.0, "HSE06+rVV10": 1.01, "rev-vdW-DF2": 1.07, "RPBE": 1.02}, {"member": "one Pt vacancy", "note": "A trap lies on the path, out of which the atom has to climb about 2.9 eV in r²SCAN+rVV10, more than the barrier from above. On the way from below the atom meets a trap, out of which it has to climb about 3.4 eV in r²SCAN+rVV10, more than the barrier from that side. A negative barrier means that those single points put the top's structure under the landing's, so that they show no barrier at that structure. In r²SCAN+rVV10 the opening holds the atom 4.2 eV more tightly than the perfect sheet does, so getting away costs more than passing. The finer k-mesh moved r²SCAN+rVV10's barrier from 0.03 to -0.16 eV, so it probably depends on the cell's size too. On that mesh the guest leaves a band partly filled, which at this coverage costs an energy that a lone atom wouldn't pay.", "r²SCAN+rVV10": -0.16, "HSE06+rVV10": -0.18, "rev-vdW-DF2": -0.13, "RPBE": -0.12}, {"member": "one Se vacancy in the upper face", "note": "In r²SCAN+rVV10 the cell's moment is 2 μB at the upper landing and 0 at the top, so the barrier assumes that the spin changes freely on the way. In r²SCAN+rVV10 the opening holds the atom 1.8 eV more tightly than the perfect sheet does, so getting away costs more than passing.", "r²SCAN+rVV10": 1.5, "HSE06+rVV10": 1.71, "rev-vdW-DF2": 1.32, "RPBE": 1.09}, {"member": "two Se vacancies, one in each face and as close as they can be", "note": "In r²SCAN+rVV10 the opening holds the atom 2.2 eV more tightly than the perfect sheet does, so getting away costs more than passing.", "r²SCAN+rVV10": 0.98, "HSE06+rVV10": 1.07, "rev-vdW-DF2": 1.05, "RPBE": 1.08}], "agreement": {"margin": 0.1, "all methods": {"on_each_member's_sign": {"agree": 4, "disagree": 0}, "on_each_pair's_order": {"agree": 3, "disagree": 0, "too_close_to_tell": 3}}, "HSE06+rVV10 against r²SCAN+rVV10": {"on_each_member's_sign": {"agree": 4, "disagree": 0}, "on_each_pair's_order": {"agree": 5, "disagree": 0, "too_close_to_tell": 1}, "mean_difference": 0.0725, "mean_absolute_difference_as_percent_of_the_mean_size": 9.1, "mean_absolute_difference_in_changes_between_members_as_percent_of_their_mean_size": 15.4}, "rev-vdW-DF2 against r²SCAN+rVV10": {"on_each_member's_sign": {"agree": 4, "disagree": 0}, "on_each_pair's_order": {"agree": 5, "disagree": 0, "too_close_to_tell": 1}, "mean_difference": -0.0025, "mean_absolute_difference_as_percent_of_the_mean_size": 9.6, "mean_absolute_difference_in_changes_between_members_as_percent_of_their_mean_size": 15.8}, "RPBE against r²SCAN+rVV10": {"on_each_member's_sign": {"agree": 4, "disagree": 0}, "on_each_pair's_order": {"agree": 3, "disagree": 0, "too_close_to_tell": 3}, "mean_difference": -0.0625, "mean_absolute_difference_as_percent_of_the_mean_size": 15.7, "mean_absolute_difference_in_changes_between_members_as_percent_of_their_mean_size": 31.0}}}, {"quantity": "the atom's binding energy in the deepest minimum that was found at the opening with the sheet's atoms in their places, from the free atom (positive where it binds), in eV", "methods_and_checks": ["Plane-wave PAW DFT in our DFT code, on a neutral, free-standing sheet. r²SCAN+rVV10 (in TaS₂ and NbS₂, rev-vdW-DF2) relaxed the minima and paths, which the learned potential PET-MAD-S 1.6 proposed, and the other functionals are single points at its structures. The barriers are unchecked, as we found no measured one for a metal's passage through a known opening. Against related measurements, mostly on supported sheets or bulk crystals, r²SCAN+rVV10 missed two of our marks. Taking a top under the free atom's energy plus 0.3 eV as passable, it gave 4 of 5 reported outcomes (3 of them inferred with DFT's help), but not the only one that was blocked, Au at bilayer silica. For K on graphene it gave a binding 46% (0.46 eV) stronger, and a height just over 7% lower, than those on graphite, against marks of 25% and 7%. It met our marks on 6 bond lengths in graphene's holes (1.2% off on average; 4 are EXAFS fits of N-doped carbon powders) and on adatoms' sites and magnetism (5 of 6 right, but not Co's site). The search can miss a lower path or minimum. A second one, with other random starts and twice the effort, moved 5 of 58 random cases' barriers by over 0.1 eV: one down by 0.4 eV (53%), and four up by 8 to 14%. Another learned potential led DFT to a barrier over 0.1 eV lower in 2 of 27 (by 4 to 5%), and to such a deeper minimum in 1 of 28 (by 7% of its binding). Cells about twice as large moved 10 barriers by 0.05 eV on average (1.5% of their mean, but 45% of the smallest), and their binding energies by up to 7%, though the cases that depend most on the k-mesh weren't among them. In 4 cases VASP, on the same structures, differed by up to 0.02 eV in the barrier (at most 8%) and up to 0.13 eV in the binding energy (29% of that one)."], "members": [{"member": "no defect", "note": "The finer k-mesh moved r²SCAN+rVV10's binding energy from 2.14 to 1.88 eV, so it probably depends on the cell's size too. The finer k-mesh moved r²SCAN+rVV10's barrier from 1.25 to 1.00 eV, so it probably depends on the cell's size too.", "r²SCAN+rVV10": 1.88, "HSE06+rVV10": 1.57, "rev-vdW-DF2": 1.52, "RPBE": 1.33}, {"member": "one Pt vacancy", "note": "The finer k-mesh moved r²SCAN+rVV10's barrier from 0.03 to -0.16 eV, so it probably depends on the cell's size too. On that mesh the guest leaves a band partly filled, which at this coverage costs an energy that a lone atom wouldn't pay.", "r²SCAN+rVV10": 5.15, "HSE06+rVV10": 4.92, "rev-vdW-DF2": 4.3, "RPBE": 4.03}, {"member": "one Se vacancy in the upper face", "r²SCAN+rVV10": 2.77, "HSE06+rVV10": 2.81, "rev-vdW-DF2": 2.16, "RPBE": 1.69}, {"member": "two Se vacancies, one in each face and as close as they can be", "r²SCAN+rVV10": 3.22, "HSE06+rVV10": 3.15, "rev-vdW-DF2": 2.66, "RPBE": 2.32}], "agreement": {"margin": 0.1, "all methods": {"on_each_member's_sign": {"agree": 4, "disagree": 0}, "on_each_pair's_order": {"agree": 6, "disagree": 0}}, "HSE06+rVV10 against r²SCAN+rVV10": {"on_each_member's_sign": {"agree": 4, "disagree": 0}, "on_each_pair's_order": {"agree": 6, "disagree": 0}, "mean_difference": -0.143, "mean_absolute_difference_as_percent_of_the_mean_size": 5.0, "mean_absolute_difference_in_changes_between_members_as_percent_of_their_mean_size": 11.8}, "rev-vdW-DF2 against r²SCAN+rVV10": {"on_each_member's_sign": {"agree": 4, "disagree": 0}, "on_each_pair's_order": {"agree": 6, "disagree": 0}, "mean_difference": -0.595, "mean_absolute_difference_as_percent_of_the_mean_size": 18.3, "mean_absolute_difference_in_changes_between_members_as_percent_of_their_mean_size": 14.8}, "RPBE against r²SCAN+rVV10": {"on_each_member's_sign": {"agree": 4, "disagree": 0}, "on_each_pair's_order": {"agree": 6, "disagree": 0}, "mean_difference": -0.913, "mean_absolute_difference_as_percent_of_the_mean_size": 28.0, "mean_absolute_difference_in_changes_between_members_as_percent_of_their_mean_size": 18.4}}}]}